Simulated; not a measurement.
{"formula": "VO2F", "space_group": "P1", "property": "refractive index and optical absorption", "method": {"name": "r²SCAN by independent particles, moved to HSE06's gap, without excitons, local fields, phonons or spin–orbit coupling", "program": "dft", "known_error": "In our tests on 54 crystals with direct gaps over 1.2 eV, it missed the refractive index measured below the gap by 3% on average, while Abbe numbers were about a quarter too high, and absorption near the edge was often only half the measured."}, "notes": ["The onsets share the error of HSE06's gap. In our tests on 25 oxides of early transition metals to which it gave 2 to 4 eV, HSE06 missed the measured gap, mostly an edge of absorption, by 0.4 eV on average, and was usually too wide.", "Coordinates of k are in the reciprocal axes of the conventional cell.", "The remaining notes are on the crystal's structure and ground state.", "The gap in r²SCAN is typically 20 to 30% too narrow, by our tests."], "values": {"refractive_index_at_long_wavelengths": 2.25, "electronic_permittivity": 5.05, "refractive_index_at_589_nm": 2.38, "refractive_index_at_589_nm_by_polarisation": {"at 41° from b": 2.15, "at 3° from a": 2.34, "at 28° from c": 2.63}, "birefringence_at_long_wavelengths": 0.415, "birefringence_at_589_nm": 0.481, "abbe_number": 12, "onset_of_direct_absorption_at_1_per_μm_eV": 3.16, "onset_above_band_gap_eV": 0.2, "onset_of_direct_absorption_at_10_per_μm_eV": 3.7, "direct_absorption_at_589_nm_per_μm": 0, "efficiency_of_an_ideal_solar_cell_0.5_μm_thick_by_direct_absorption_percent": 3.4}, "structure": {"cell": {"a": 5.109, "b": 5.138, "c": 12.784, "alpha": 89.08, "beta": 90.17, "gamma": 60.06}, "sites": [["V", "1a", 0, 0, 0], ["V", "1a", 0.0139, 0.9757, 0.4928], ["V", "1a", 0.2408, 0.3665, 0.3301], ["V", "1a", 0.3263, 0.3626, 0.8288], ["V", "1a", 0.59, 0.7392, 0.1668], ["V", "1a", 0.6797, 0.6511, 0.6609], ["O", "1a", 0.0489, 0.2626, 0.4126], ["O", "1a", 0.1884, 0.0879, 0.9203], ["O", "1a", 0.2013, 0.6835, 0.4144], ["O", "1a", 0.2669, 0.9242, 0.5811], ["O", "1a", 0.2635, 0.7658, 0.0876], ["O", "1a", 0.3691, 0.5838, 0.7471], ["O", "1a", 0.3927, 0.0049, 0.2524], ["O", "1a", 0.6103, 0.2472, 0.9108], ["O", "1a", 0.6917, 0.908, 0.0812], ["O", "1a", 0.8501, 0.7728, 0.5813], ["O", "1a", 0.9393, 0.44, 0.7474], ["O", "1a", 0.9685, 0.5691, 0.2439], ["F", "1a", 0.0308, 0.6708, 0.915], ["F", "1a", 0.5148, 0.011, 0.747], ["F", "1a", 0.5393, 0.4267, 0.2514], ["F", "1a", 0.6214, 0.1109, 0.4163], ["F", "1a", 0.6938, 0.353, 0.5798], ["F", "1a", 0.8473, 0.3331, 0.0808]], "relaxed_in": "r²SCAN", "starting_structure": "a calculated one from the Materials Project"}, "ground_state": {"method": "r²SCAN", "program": "dft", "energy_above_hull_meV_per_atom": 30, "magnetic_order": "none"}, "notes_on_the_results": {"notes": ["Every transition is moved up by 1.10 eV, which makes the least direct gap 3.00 eV, as in HSE06. The band gap in HSE06 is 2.96 eV, and without phonons nothing is absorbed between the two.", "The transition across r²SCAN's least direct gap, at the zone-boundary point k = (0, 0, 0.5), is weak: its Kane energy 2|p|²/m is 0.02 eV, as a mean over polarisations. The first transition at that point whose mean Kane energy is 1 eV or more lies 1.74 eV higher.", "Some polarisation reaches 1 per μm at 3.07 eV, and at 3.24 eV all of them do, a spread of 0.18 eV. The first polarisation lies at 13° from c and the last at 13° from b, 88° apart.", "Up to 10 eV, the mean ε₂, smoothed by 0.1 eV, has a peak of 8.5 at 5.2 eV.", "Sunlight (AM1.5G) offers 2.1 mA/cm² above the band gap of 2.96 eV, of which a film 500 nm thick on a mirror, with no reflection at its front, absorbs 1.4. With only the radiative loss of a perfect absorber with that gap, a film's efficiency would be 3.4%.", "The remaining notes are on the crystal's structure and ground state.", "Another structure of this formula, one from the Materials Project in space group Cc, lies 26 meV per atom below the crystal."]}, "run_times": {"this_property": ["HSE06 single point with band energies (24 atoms, 50 k-points, bands at 7 k-points): 2.5 min on 16 vCPUs (Intel Xeon).", "r²SCAN single point with independent-particle optics (24 atoms, 60 k-points, 192 bands, k·p interpolation between the k-points): 83 s on 16 vCPUs (Intel Xeon).", "r²SCAN single point with independent-particle optics (24 atoms, 60 k-points, 1 k-point for the optics, 64 empty bands): 63 s on 16 vCPUs (Intel Xeon).", "Together these used 79 vCPU-minutes."]}}